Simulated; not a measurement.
{"formula": "C8H14N6S2Zn", "space_group": "P-1", "property": "band gap", "method": {"name": "HSE06, without phonons or spin–orbit coupling, but for the values that name the coupling", "program": "dft", "known_error": ""}, "notes": ["HSE06's band edges were sought on its k-mesh, at points where the ground state's bands lie at or near their edges, and where its own levels pointed to a narrower gap. So a place that symmetry doesn't fix is usually taken from those bands, and is only rough.", "Coordinates of k are in the reciprocal axes of the conventional cell."], "values": {"band_gap_eV": 2.5, "gap_type": "indirect", "valence_top_at": "near k = (0.5, 0.17, −0.42)", "conduction_bottom_at": "Γ", "least_direct_gap_eV": 2.66, "least_direct_gap_at": "near k = (0.34, 0.19, −0.35)", "band_gap_with_spin_orbit_eV": 2.51}, "structure": {"cell": {"a": 7.24, "b": 9.646, "c": 9.896, "alpha": 98.47, "beta": 106.35, "gamma": 105.65}, "sites": [["Zn", "2i", 0.0555, 0.3654, 0.0632], ["C", "2i", 0.0639, 0.8847, 0.1793], ["C", "2i", 0.1267, 0.1099, 0.9207], ["C", "2i", 0.1688, 0.9838, 0.3278], ["C", "2i", 0.2238, -0.0025, 0.8873], ["C", "2i", 0.2681, 0.7247, 0.6312], ["C", "2i", 0.3105, 0.2472, 0.6481], ["C", "2i", 0.3805, 0.6829, 0.1403], ["C", "2i", 0.4024, 0.3124, 0.2712], ["N", "2i", 0.1384, 0.7881, 0.1283], ["N", "2i", 0.2005, 0.2094, 0.0432], ["N", "2i", 0.3202, 0.7819, 0.2071], ["N", "2i", 0.3713, 0.2188, 0.1477], ["N", "2i", 0.424, 0.6611, 0.6196], ["N", "2i", 0.4377, 0.3287, 0.7944], ["H", "2i", 0.1113, 0.8932, 0.8176], ["H", "2i", 0.0983, 0.067, 0.3492], ["H", "2i", 0.1364, 0.6731, 0.5324], ["H", "2i", 0.1836, 0.2893, 0.6155], ["H", "2i", 0.1684, 0.9172, 0.4084], ["H", "2i", 0.2236, 0.7041, 0.7248], ["H", "2i", 0.2515, 0.1284, 0.6408], ["H", "2i", 0.3083, 0.9772, 0.9882], ["H", "2i", 0.3343, 0.0374, 0.8339], ["H", "2i", 0.3286, 0.039, 0.343], ["H", "2i", 0.3213, 0.8448, 0.6431], ["H", "2i", 0.3963, 0.2622, 0.5736], ["H", "2i", 0.3966, 0.5877, 0.5256], ["H", "2i", 0.3971, 0.4072, 0.8475], ["S", "2i", 0.2398, 0.5567, 0.9684], ["S", "2i", 0.2315, 0.3992, 0.3083]], "relaxed_in": "r²SCAN+rVV10", "starting_structure": "a measured one from the Crystallography Open Database"}, "ground_state": {"method": "r²SCAN+rVV10", "program": "dft", "energy_above_hull_meV_per_atom": 213, "band_gap_eV": 1.83, "magnetic_order": "none"}, "notes_on_the_results": {"notes": ["The gap with spin–orbit coupling is HSE06's, plus the 0.01 eV that the coupling adds to the gap in r²SCAN on this structure.", "The remaining notes are on the crystal's structure and ground state.", "Its volume ends 5% smaller than in the measured structure from which it began. The calculation leaves out thermal and zero-point expansion."]}, "run_times": {"this_property": ["HSE06 single point with band energies (62 atoms, 18 k-points, bands at 8 k-points): 37 s on 32 vCPUs (AMD EPYC).", "r²SCAN single point, 2 runs (62 atoms): 8 s (18 k-points) and 23 s (72 k-points) on 16 vCPUs (AMD EPYC).", "r²SCAN single point with band energies, 2 runs (62 atoms, 18 k-points): 24 s (bands at 77 k-points) and 24 s (bands at 54 k-points) on 16 vCPUs (AMD EPYC).", "r²SCAN+SOC single point with band energies (62 atoms, 18 k-points, with a search for the band edges over many further k-points): 32 s on 16 vCPUs (Intel Xeon).", "Together these used 49 vCPU-minutes.", "Of these, the runs added for a study of the band edges with spin–orbit coupling (methods run: r²SCAN, r²SCAN+SOC) used 30 vCPU-minutes.", "A calculation may also rest on runs that weren't added for it."]}}